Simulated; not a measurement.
{"formula": "Ca3HfZr2N6", "space_group": "C2/m", "property": "lattice thermal conductivity", "of": {"temperature_K": 600}, "method": {"name": "the phonons' Boltzmann equation with three-phonon, four-phonon and isotope scattering, and wave-like tunnelling between branches, on forces from r²SCAN", "program": "The DFT code, phono3py 4.13 and FourPhonon 1.3, with our own scripts for the force constants", "known_error": "In our test of r²SCAN near 300 K on 7 crystals with such strongly damped phonons, it was typically a factor of 1.4 from the measured value, and mostly too low."}, "notes": ["Hf and Zr are ordered here on sites with like surroundings, over which a real sample may mix them at random. The conductivity is the ordered model's. Scattering by disorder is left out, so the disordered alloy's may be several times lower, above all where it mixes unlike masses.", "The conductivity is a mean over directions, for the perfect lattice as it is at 0 K, whether or not that survives to this temperature.", "The force constants were fitted to the forces in 118 randomly displaced supercells, with Born charges found by perturbation theory with r²SCAN.", "The strongest bonds set the cubic forces' share, which says little of a loosely held atom.", "The carriers' medians are weighted by the heat that each mode carries, and that of the free path needn't be the product of the other two. These medians follow whichever modes still carry the heat, so more scattering can raise them.", "Branches are counted from the lowest at each wavevector.", "The phonons' mesh has 714 wavevectors, and a listed mode's share of the heat is that of all its equivalent wavevectors together. The modes nearest Γ also stand for the longer waves that the mesh misses, so their shares, and those of the lowest frequencies, depend on the mesh.", "Tunnelling between branches is in the conductivity, and is left out of the shares of the heat and of the medians.", "Wavevectors q are in the reciprocal axes of the conventional cell.", "The values leave out spin–orbit coupling."], "caution": "Some of these results are doubtful; see the notes after them.", "values": {"conductivity_W_per_m_K": 4.2, "conductivity_by_axis_W_per_m_K": {"a": 3.6, "b": 5.1, "c": 3.5}, "principal_conductivities_W_per_m_K": [3.1, 4.4, 5.1], "isotopically_pure_conductivity_W_per_m_K": 4.2, "conductivity_in_100_nm_grains_W_per_m_K": 3.4, "conductivity_by_axis_within_one_100_nm_grain_W_per_m_K": {"a": 2.7, "b": 4.5, "c": 2.6}, "frequency_below_which_heat_is_carried_in_100_nm_grains_cm-1": {"50%": 162, "90%": 369}, "percent_of_heat_by_the_lowest_three_branches_in_100_nm_grains": 41, "lattice_thermal_diffusivity_mm2_per_s": 1.4, "isochoric_heat_capacity_MJ_per_m3_K": 2.95, "heat_carriers": {"median_free_path_nm": 5.3, "median_speed_km_per_s": 3.7, "median_lifetime_ps": 1.8, "percent_of_heat_capacity_that_carries_half_the_heat": 1.2}, "frequency_below_which_heat_is_carried_cm-1": {"50%": 96, "90%": 334}, "percent_of_heat_by_frequency_cm-1": {"0 to 50": 22, "50 to 100": 29, "100 to 150": 8, "150 to 200": 9, "200 to 250": 12, "250 to 300": 6, "300 to 350": 5, "350 to 400": 4, "over 400": 5}, "percent_of_heat_by_branch": {"1": 10, "2": 25, "3": 19, "4": 3, "5": 2, "6": 3, "7 to 36": 39}, "modes_that_carry_the_most_heat": [{"branch": 2, "at": "q = (1/3, 0, 0)", "equivalent_wavevectors": 2, "frequency_cm-1": 37, "speed_km_per_s": 4.7, "lifetime_ps": 43, "percent_of_heat": 4.0}, {"branch": 3, "at": "q = (0, 0, 1/7)", "equivalent_wavevectors": 2, "frequency_cm-1": 54, "speed_km_per_s": 7.3, "lifetime_ps": 18, "percent_of_heat": 3.8}, {"branch": 3, "at": "q = (1/3, 0, −1/7)", "equivalent_wavevectors": 2, "frequency_cm-1": 69, "speed_km_per_s": 7.0, "lifetime_ps": 18, "percent_of_heat": 3.6}, {"branch": 3, "at": "q = (0, 1/17, 0)", "equivalent_wavevectors": 2, "frequency_cm-1": 48, "speed_km_per_s": 7.7, "lifetime_ps": 16, "percent_of_heat": 2.9}, {"branch": 2, "at": "q = (0, 1/17, 1/7)", "equivalent_wavevectors": 4, "frequency_cm-1": 43, "speed_km_per_s": 4.3, "lifetime_ps": 23, "percent_of_heat": 2.8}, {"branch": 2, "at": "q = (0, 0, 1/7)", "equivalent_wavevectors": 2, "frequency_cm-1": 34, "speed_km_per_s": 4.7, "lifetime_ps": 27, "percent_of_heat": 2.3}, {"branch": 1, "at": "q = (1/3, 0, 0)", "equivalent_wavevectors": 2, "frequency_cm-1": 36, "speed_km_per_s": 4.2, "lifetime_ps": 29, "percent_of_heat": 2.2}, {"branch": 2, "at": "q = (1/3, 1/17, −1/7)", "equivalent_wavevectors": 4, "frequency_cm-1": 51, "speed_km_per_s": 4.4, "lifetime_ps": 14, "percent_of_heat": 1.7}], "heat_capacity_weighted_anharmonic_linewidth_percent_of_frequency": 5.4, "cubic_forces_at_classical_thermal_displacements_percent_of_harmonic": 16, "four_phonon_percent_of_heat_carrying_phonons_scattering": 14, "tunnelling_percent_of_conductivity": 15}, "structure": {"cell": {"a": 14.691, "b": 3.3, "c": 6.767, "beta": 105.31}, "sites": [["Ca", "2a", 0, 0, 0], ["Ca", "4i", 0.3335, 0, 0.6664], ["Hf", "2c", 0, 0, 0.5], ["Zr", "4i", 0.3337, 0, 0.1672], ["N", "4i", 0.1578, 0, 0.6016], ["N", "4i", 0.1744, 0, 0.0638], ["N", "4i", 0.4927, 0, 0.2718]], "relaxed_in": "r²SCAN", "starting_structure": "a calculated one from the Alexandria database"}, "ground_state": {"method": "r²SCAN", "program": "dft", "energy_above_hull_meV_per_atom": 1, "magnetic_order": "none"}, "notes_on_the_results": {"notes": ["The direction of the lowest principal value lies 35° from c.", "The conductivity would be 15% higher without four-phonon scattering, and 1% lower in the relaxation-time approximation.", "Our own correction for the longest sound waves, which phono3py's mesh samples poorly, gives 12% of the conductivity.", "The grains' walls are taken to scatter every phonon. The conductivity in grains includes 0.65 W/(m K) of tunnelling, which was calculated again with the walls' scattering added to the modes' widths. The values by axis within one grain include tunnelling.", "Tunnelling isn't calculated again for the mean values without four-phonon scattering and with one isotope of each element, but is held at 0.65 W/(m K).", "By the fitted force constants, the lowest optical mode at Γ is 94 cm⁻¹, moving the atoms mostly along b, with 64% of its kinetic energy on Hf and 26% on Zr; and the lowest mode of the waves that double the cell, at q = (1, 0, 1/2), is 71 cm⁻¹, with 52% of its kinetic energy on Hf and 46% on Zr. A mode can be low because its atoms are heavy, so these shares needn't show which atom is held most loosely.", "At 600 K its phonons are strongly damped. Heat then also shifts their frequencies, which is left out, and can change the value by a third or more.", "A separate calculation of its harmonic spectrum, by frozen waves, found no imaginary mode at its own wavevectors.", "The remaining notes are on the crystal's structure and ground state.", "At its size, the gap in r²SCAN is typically 20 to 40% too narrow, by our tests, and can be under half the real one."]}, "run_times": {"this_property": ["Drawing of randomly displaced supercells: 1 s on 4 vCPUs (AMD EPYC).", "r²SCAN single point, 100 runs: from 9 s (36 atoms, 18 k-points) to 26 s (60 atoms, 18 k-points) on 16 vCPUs, summing to 23 min.", "r²SCAN single point, 22 runs: from 20 s (36 atoms, 10 k-points) to 29 s (48 atoms, 2×2×2 k-mesh) on 4 vCPUs (AMD EPYC), summing to 9.1 min.", "r²SCAN DFPT permittivity and Born charges with their ground state (12 atoms, 160 k-points, further k-points of its own for the field's response): 66 s on 16 vCPUs (AMD EPYC).", "phono3py and FourPhonon, phonon Boltzmann transport with three-phonon scattering and randomly sampled four-phonon processes, after a fit of force constants to given forces (12 atoms, 714 three-phonon q-points): 5.9 min on 16 vCPUs (AMD EPYC).", "Together these used 8.6 vCPU-hours."]}}